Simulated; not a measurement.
{"film": "amorphous In–Ga–Zn oxide (In:Ga:Zn = 2:3:1)", "defect": "one H in an oxygen vacancy", "method": "Plane-wave PAW DFT in VASP 6.6.1, with the potentials In_d, Ga_d_GW, Zn, O and H, at 450 eV, in a periodic amorphous cell of about 72 metal atoms, made self-consistent at the one k-point (¼, ¼, ¼). Each run begins with a rough one in PBEsol, which in a charged cell gives a BRMIX warning, as it starts from neutral atoms. Every run is a single point at a structure that r²SCAN relaxed in our DFT code, in a cell that a learned potential had quenched. A defect's structure is a minimum from a search about one site. It needn't be the lowest there, nor its charge the stable one. The cell has one defect for about 100 O, and a uniform background cancels any charge. Its O are matched to the perfect film's by the least movement, which also names any vacant site, and a distance from the defect is from the nearest of that site and its H. r²SCAN and LAK are meta-GGAs, and HSE06 is a screened hybrid. A quadrupole coupling, as NMR sees it, is C_Q = eQV_zz/h, where V_zz is the largest principal value in size of the electric field gradient at the nucleus, with the atoms at rest and no spin. η is that tensor's asymmetry, from 0 to 1, and near 1 the sign of C_Q means little. Q is 2.85783 for ²H, −25.58 for ¹⁷O, 772 for ¹¹⁵In, 107 for ⁷¹Ga and 122 for ⁶⁷Zn, in mb (Pyykkö, Mol. Phys. 116, 1328, 2018), the last good to 8%. The cores are frozen, so their polarisation is left out. The atoms described are any H, any hydroxyl's O, the nearest metal to any H on metal and, where electrons are trapped, the nearby metal or pair of metals whose spheres gain most s electrons in r²SCAN. Beside an H, those must also match the metals that hold the electrons in our DFT code. If that leaves no O or no metal, the most changed one is added, which is that within 4 Å whose 1s level the defect moves most, up or down. In, Ga and Zn count as bonded to O within 2.65, 2.35 and 2.5 Å, and to H within 2.45, 2.2 and 2.25, and H to O within 1.3.", "film's_making": "The film is modelled by 8 cubic, periodic and stoichiometric cells of 174 atoms, with no surface and no hydrogen of their own. A learned potential cooled each from a melt, at 10 K/ps from 1,900 to 700 K, at no pressure. r²SCAN relaxed the cells to zero pressure, though a cube keeps a shear stress of about 1 GPa, and aged them: it put a vacancy (neutral, and +2) or a proton at each O, or a hydride beside each metal atom, relaxed, undid that and relaxed again, and kept any form that was over 0.04 eV lower with no O–O or metal–metal bond. A wider search can still find lower ones. A sputtered or ALD film isn't made so, and its structure may differ.", "known_errors": "Against PySCF's r²SCAN with all electrons in 11 small molecules, the gradients at In, Ga and Zn were on average 10 to 12% too small with the usual potentials, and 2 to 4% with semicore ones, which free the next s and p shells. With either they were about 4% too small at O, and 3% too large at H. In four cells of amorphous InGaZnO₄, semicore potentials raised In's by 10%, Ga's by 9% and Zn's by 4%. No value here is corrected for that. In five defects' cells with the usual potentials, a cutoff of 600 eV or four k-points moved an element's in r²SCAN by under 1% on average. No larger cell was tried, and no second code has repeated a film.", "lab_check": "Against seven measured couplings of Zn, Ga and O in crystalline oxides and hydroxides, r²SCAN's median miss was 20%, which misses our bar of 15%, LAK's 20% and HSE06's 18%. r²SCAN's were 20 to 26% too small at three Ga, 43% at the one Zn, and up to 17% too large at three O. With semicore potentials, which we tried afterwards, its median miss was 18%. We found none at In or H, or in a film.", "series": "Quadrupole couplings: single H atoms in oxygen vacancies in amorphous In–Ga–Zn oxide (In:Ga:Zn = 2:3:1)", "cell": {"name": "cell 5, site 133", "atoms_with_no_defect": "In24 Ga36 Zn12 O102", "side_Å": 12.95, "film's_density_g/cm³": 5.81}, "charge": "−1", "hydrogen_is": "H on metal", "metals_about_the_vacant_site_in_the_perfect_film": "In2GaZn", "atoms_within_4_Å_of_the_defect_or_described_below,_by_their_numbers_in_this_cell,_xyz_in_Å": "the vacant site: -0.56 0.06 0.61; H 173: 0.00 0.00 0.00; Ga 47: 1.49 -0.07 -0.50; O 91: -1.50 -0.38 1.94; In 16: 0.31 -1.44 1.85; Zn 68: -0.72 1.46 2.21; O 95: 2.33 -0.67 1.11; O 143: 0.79 0.39 2.99; O 127: 1.84 1.29 -1.65; O 138: -2.64 -0.39 -1.21; O 81: -0.55 -2.75 0.36; O 137: 1.80 -1.62 -1.53; In 10: -3.43 -0.02 0.73; O 149: -0.12 2.91 1.06; O 105: -2.71 2.08 1.03; O 74: -1.17 2.47 -1.61; Ga 39: 0.62 2.54 -2.17; Ga 46: -1.62 3.24 0.07; O 82: 2.53 2.10 1.27; Ga 51: -2.72 -1.44 2.98; In 5: 0.48 -3.24 -1.44; Ga 26: 2.60 0.75 2.49; In 15: -2.69 1.29 -2.47", "about_this_form": ["A wider search in r²SCAN has since found a lower form at this site and charge.", "In r²SCAN this form's highest filled level lies over the conduction edge or within 0.3 eV of it, so in a larger cell the band may take its electrons.", "Its H is bonded as at charge +1, and metals nearby trap the two further electrons. Except in Ga-rich films with no In, such forms nearly always lie over their site's form at +1 in HSE06, even with the Fermi level at the conduction edge."], "nuclei": [{"nucleus": "²H of atom 173", "is": "an H on metal", "neighbours_(and_how_many_O_each_metal_has)": "Ga at 1.57 Å (3 O), In at 2.36 Å (5 O); nearest O at 2.48 and 2.67 Å", "C_Q_MHz": {"r²SCAN": 0.068, "LAK": 0.071, "HSE06": 0.068}, "η": {"r²SCAN": 0.2, "LAK": 0.19, "HSE06": 0.2}}, {"nucleus": "¹⁷O of atom 95", "is": "the most changed O within 4 Å", "neighbours_(and_how_many_O_each_metal_has)": "Ga at 1.91 Å (3 O), Ga at 1.99 Å (5 O), Zn at 2.02 Å (4 O), In at 2.29 Å (5 O)", "from_the_defect_Å": 2.67, "in_the_perfect_film": "Ga at 1.88 Å (4 O), Ga at 1.93 Å (5 O), Zn at 2.17 Å (5 O), In at 2.29 Å (6 O)", "moved_from_there_Å": 0.29, "in_the_perfect_film_in_r²SCAN": {"C_Q_MHz": -3.23, "η": 0.35}, "C_Q_MHz": {"r²SCAN": -3.25, "LAK": -3.16, "HSE06": -3.29}, "η": {"r²SCAN": 0.54, "LAK": 0.54, "HSE06": 0.56}}, {"nucleus": "⁷¹Ga of atom 47", "is": "the nearest metal to an H on metal", "neighbours": "O at 1.82, 1.89 and 1.91 Å; H at 1.57 Å; nearest metal In at 2.96 Å", "from_the_defect_Å": 1.57, "in_the_perfect_film": "O at 1.81, 1.88, 1.89 and 1.89 Å; nearest metal In at 2.91 Å", "moved_from_there_Å": 0.46, "in_the_perfect_film_in_r²SCAN": {"C_Q_MHz": 21.1, "η": 0.93}, "C_Q_MHz": {"r²SCAN": 23.4, "LAK": 23.3, "HSE06": 24.1}, "η": {"r²SCAN": 0.62, "LAK": 0.62, "HSE06": 0.62}}, {"nucleus": "⁷¹Ga of atom 51", "is": "a metal with a share of the trapped electrons", "neighbours": "O at 1.86, 1.92, 2.01 and 2.35 Å; nearest metal In at 2.76 Å", "from_the_defect_Å": 3.54, "in_the_perfect_film": "O at 1.83, 1.87, 1.96, 2.01 and 2.04 Å; nearest metal Ga at 2.84 Å", "moved_from_there_Å": 0.65, "s_electrons_gained_in_r²SCAN": 0.12, "in_the_perfect_film_in_r²SCAN": {"C_Q_MHz": -13.2, "η": 0.49}, "C_Q_MHz": {"r²SCAN": -9.4, "LAK": -10.1, "HSE06": -10.1}, "η": {"r²SCAN": 0.58, "LAK": 0.67, "HSE06": 0.62}}, {"nucleus": "¹¹⁵In of atom 10", "is": "a metal with a share of the trapped electrons", "neighbours": "O at 2.13, 2.23, 2.24, 2.31 and 2.60 Å; nearest metal Ga at 2.76 Å", "from_the_defect_Å": 2.87, "in_the_perfect_film": "O at 2.04, 2.05, 2.09, 2.27 and 2.43 Å; nearest metal Zn at 3.17 Å", "moved_from_there_Å": 0.54, "s_electrons_gained_in_r²SCAN": 0.1, "in_the_perfect_film_in_r²SCAN": {"C_Q_MHz": 246, "η": 0.33}, "C_Q_MHz": {"r²SCAN": -165, "LAK": -172, "HSE06": -182}, "η": {"r²SCAN": 0.35, "LAK": 0.28, "HSE06": 0.3}}], "other_atoms_within_4_Å": {"columns": "the atom (and its neighbours), its distance from the defect in Å, C_Q in MHz in the perfect film in r²SCAN, the same here in r²SCAN, LAK and HSE06, and η here in r²SCAN", "rows": ["O 91 (In2GaZn, was In2Ga) 1.69 4.11 3.51 3.25 3.73 0.43", "In 16 (5 O and 1 H, was 6 O) 2.13 263 334 332 350 0.66", "Zn 68 (5 O) 2.13 22.1 -15.1 -15.4 -15.8 0.38", "O 143 (InGa2Zn) 2.75 -1.00 1.45 1.38 1.55 0.17", "O 127 (Ga2) 2.79 -4.80 -4.78 -4.53 -5.00 0.87", "O 138 (In2Ga) 2.81 5.36 5.38 4.93 5.57 0.61", "O 81 (In3) 2.82 4.07 5.57 5.17 5.84 0.26", "O 137 (InGaZn) 2.86 4.84 4.12 3.79 4.32 0.46", "O 149 (InGaZn) 2.92 4.64 4.78 4.44 4.97 0.31", "O 105 (In2GaZn) 2.98 4.54 5.12 4.90 5.34 0.27", "O 74 (InGa2) 3.18 5.94 5.86 5.44 6.10 0.40", "Ga 39 (4 O) 3.40 -15.2 -13.2 -13.1 -13.8 0.73", "Ga 46 (4 O) 3.40 -13.4 11.3 11.4 11.7 0.86", "O 82 (InGa2) 3.53 5.27 4.68 4.39 4.84 0.32", "In 5 (5 O) 3.58 -207 -196 -194 -204 0.62", "Ga 26 (5 O) 3.68 -14.1 -21.0 -21.1 -22.1 0.77", "In 15 (5 O) 3.87 180 194 192 204 0.27"]}, "run_times": ["r²SCAN ground state, with core levels and field gradients, in VASP, 2 runs (174 atoms): 662 to 768 s each on 16 vCPUs (AMD EPYC, Intel Xeon).", "LAK ground state, with core levels and field gradients, in VASP (174 atoms): 1,113 s on 16 vCPUs (AMD EPYC).", "HSE06 ground state, with core levels and field gradients, in VASP (174 atoms): 3,630 s on 16 vCPUs (Intel Xeon)."]}